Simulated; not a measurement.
{"step": "RhCl2* → RhCl* + Cl*", "face": "RhAl(110)", "about": "Part of a network of reactions for the thermal atomic layer deposition of RhAl on itself. The slab was cut from the crystal at rev-vdW-DF2's lattice (a = 2.990 Å), and is 6.4 Å thick, with its lowest 50% of atoms held and Al and Rh outermost. In rev-vdW-DF2 it had the lowest surface energy of 8 endings of 5 low-index faces that aren't polar, each in its smallest cell, at chemical potentials midway between those of the film's equilibria with its two neighbouring solids. In rev-vdW-DF2's tests of this slab with Cl, CO and an adatom, a finer k-mesh than the energies' moved an energy of adsorption by up to 0.04 eV (2.3%), a wider cell (where the site was the same) by 0.009 eV (0.5%), and more held layers by 0.06 eV (3.7%), where the percentages are of those energies' mean size.", "method": "Plane-wave PAW DFT in our DFT code. rev-vdW-DF2 made the structures and vibrations, from starts that learned potentials proposed, and r²SCAN+rVV10, optB88-vdW and RPBE are single points on those structures. optB88-vdW is close kin to rev-vdW-DF2, so their agreement shows little, and RPBE has no dispersion, so it binds large fragments too weakly. A star marks what is adsorbed. Each fragment is alone in its cell on a clean face, where a film that grows is crowded and rough. Energies are electronic, with no zero-point energy unless they say so. The slab is Al32Rh32, with its lowest 32 atoms held, in a cell of 1.01 nm² by 22.5 Å, with a dipole correction. Its k-mesh is 2×2 shifted for structures and 3×3 for energies, which are extrapolated from a Gaussian smearing of 0.2 eV. Each energy had a search for lower electronic states. rev-vdW-DF2's also tested for a magnet, and the other methods have spin only where it found one. Wavenumbers are with the slab held still, so by the reduced mass the stretch of a bond to one of its atoms is too low, by up to about half where that atom is much the lighter. Reactants and products are each at their lowest found, and apart, from runs that aren't among those timed here. Atoms count as bonded within 1.22 times the sum of their covalent radii plus 0.1 Å, and hollows of different stacking aren't told apart.", "search": "The learned potential PET-MAD began 18 scans and 40 guesses with the bonds half made, and refined the lowest, which it also tried at 24 other places. Another learned potential climbed from 32 copies of the lowest tops. DFT tried 3 of the lowest paths, and a lower one may exist. Moves between sites and conformers are taken to be faster than the step. One calculator jumped between all these structures, which is the likely cause of any warning on its trajectory's energy.", "known_errors": ["Against 15 barriers of small molecules on Ru, Rh, Ir and NiAl, derived from measurements (three are those of functionals that match molecular beams, one of them RPBE), the mean absolute error was 0.41 eV (46% of the mean size) in rev-vdW-DF2, 0.50 (55%) in r²SCAN+rVV10, 0.35 (39%) in optB88-vdW and 0.16 (18%) in RPBE. On average rev-vdW-DF2 put the 7 from the gas 0.56 eV (77%) too low, the 5 splittings on the surface 0.29 eV (31%) too low and the 3 recombinations 0.28 eV (22%) too high. In rev-vdW-DF2, 29 differences between them of over 0.2 eV (0.87 on average) were 58% off, and 86% had the right sign. So rev-vdW-DF2 missed our pass mark (0.2 eV and 25%, with differences under 50% off and 85% right in sign). RPBE met it. Trends between faces are barely tested. No measured case had a halogen, a precursor or a large ligand, or was on Mo or a silicide.", "In all 26 whole reactions that were checked against tabulated enthalpies (of metal halides, carbonyls and RuO₄), all four methods put the way from the gaseous precursor to the film too far uphill, by a mean 1.6 to 1.9 eV a molecule (47% to 57% of the mean size). Their spread doesn't show this error, and how it's shared among the steps is unknown.", "A random 162 steps were searched again on PET-MAD alone, about three times as hard and from another seed. In rev-vdW-DF2 its top was over 0.1 eV lower (about 14% of a typical barrier) in 24, and that much higher in 11. Only 10 of the lower ones were converged saddles that lead to the products, and those were at most 0.5 eV lower.", "As a test of the program alone, VASP made r²SCAN+rVV10 single points on the same structures for 1099 steps of smaller fragments without spin. Its barriers differed from our DFT code's by a mean 0.004 eV (0.6% of their mean size), and by at most 0.03."], "outcome": "The top is a saddle that was converged on DFT's forces, with a negative curvature along its mode. DFT relaxations from its two sides gave the structures before and after it. Those could stop at 0.05 eV/Å, so either may be a shelf and no true minimum.", "top_above_the_reactants_eV": {"rev-vdW-DF2": 0.35, "r²SCAN+rVV10": 0.36, "optB88-vdW": 0.33, "RPBE": 0.33, "range": "0.03 eV, 9% of their mean size (0.03 eV without RPBE)"}, "reaction_energy_eV": {"rev-vdW-DF2": 0.22, "r²SCAN+rVV10": 0.18, "optB88-vdW": 0.2, "RPBE": 0.19, "range": "0.04 eV, 20% of their mean size (0.04 eV without RPBE)", "signs": "agree"}, "rates": {"about": "By transition-state theory, at kT/h over the highest in free energy of the top and the two sides, with no tunnelling, diffusion or count of equivalent paths. Where two fragments meet, a constant is per site, and is to be multiplied by both coverages. The adsorbate's atoms vibrate harmonically on a rigid slab, with imaginary modes and those under 50 cm⁻¹ raised to that, which understates the entropy of what is loosely bound.", "°C": [200, 300, 400], "forward": {"rev-vdW-DF2_zero_point_change_to_the_top_eV": -0.02, "rev-vdW-DF2_prefactor_over_the_top_at_300_°C_per_s": "8.3e+12", "log10_rate_constant_per_s": {"rev-vdW-DF2": [9.3, 10.0, 10.4], "r²SCAN+rVV10": [9.3, 10.0, 10.4], "optB88-vdW": [9.6, 10.2, 10.6], "RPBE": [9.6, 10.2, 10.6], "range": [0.3, 0.2, 0.2], "range_without_RPBE": [0.3, 0.2, 0.2]}}, "backward": {"rev-vdW-DF2_zero_point_change_to_the_top_eV": -0.01, "rev-vdW-DF2_prefactor_over_the_top_at_300_°C_per_s": "3.8e+12", "log10_rate_constant_per_s": {"rev-vdW-DF2": [11.2, 11.5, 11.6], "r²SCAN+rVV10": [10.8, 11.1, 11.3], "optB88-vdW": [11.3, 11.5, 11.7], "RPBE": [11.2, 11.4, 11.6], "range": [0.5, 0.4, 0.4], "range_without_RPBE": [0.5, 0.4, 0.4]}}}, "in_rev-vdW-DF2": {"apart": {"RhCl2*": "Rh to 2 Al and 2 Rh; Cl to 1 Rh (×2)", "RhCl*": "Rh to 2 Al and 2 Rh; Cl to 1 Rh", "Cl*": "Cl to 1 Al and 2 Rh"}, "along_the_path": {"before": {"eV_against_the_top_on_the_structures_mesh": -0.34, "parting_Rh1–Cl2_Å": 2.33, "bonded": "Rh to 2 Al and 2 Rh; Cl to 1 Rh (×2)"}, "top": {"eV_against_the_top_on_the_structures_mesh": 0.0, "parting_Rh1–Cl2_Å": 2.99, "bonded": "Rh to 2 Al and 2 Rh; Cl to 1 Al and 1 Rh; Cl to 1 Rh"}, "after": {"eV_against_the_top_on_the_structures_mesh": -0.02, "parting_Rh1–Cl2_Å": 3.34, "bonded": "Rh to 2 Al and 2 Rh; Cl to 1 Al and 2 Rh; Cl to 1 Rh"}}, "at_the_top": {"bonds_to_the_slab_Å": {"Rh1–Al(s)": [2.33, 2.35], "Rh1–Rh(s)": [2.76, 2.76], "Cl2–Rh(s)": [2.46], "Cl2–Al(s)": [2.51], "Cl3–Rh(s)": [2.54]}, "own_bonds_Å": {"Rh1–Cl3": 2.34}, "bader_charge_e": -1.77, "bader_charges_e": {"Rh1": -0.71, "Cl2": -0.6, "Cl3": -0.46}, "work_function_eV": {"clean": 5.05, "with_it": 5.33}, "d_band_centre_of_the_bonded_atoms_when_clean_eV": -1.61, "largest_move_of_a_slab_atom_Å": 0.16, "wavenumbers_cm-1": "68i 43 56 86 137 140 178 221 268", "structure_Å": "Rh1 0.00 0.00 1.63; Cl2 2.78 -1.00 2.06; Cl3 -1.78 1.28 2.45; Al(s) -0.93 -1.36 -0.04; Al(s) 0.87 1.28 -0.11; Rh(s) -1.80 1.20 -0.09; Rh(s) 1.71 -1.23 -0.15; Al(s) 4.31 -1.32 0.09"}}, "run_times": ["a search for a fragment's poses with the learned potential PET-MAD (67 atoms): 175 s on 16 vCPUs (AMD EPYC).", "a search for a step's saddles with the learned potential PET-MAD (67 atoms): 302 s on 16 vCPUs (AMD EPYC).", "rev-vdW-DF2 search for a saddle and its ends in our DFT code, with the learned potential PET-MAD choosing the steps, 2 runs (67 atoms): 558 to 868 s each on 16 vCPUs (Intel Xeon).", "rev-vdW-DF2 relaxation of a slab in our DFT code (64 atoms): 21 s on 16 vCPUs (AMD EPYC).", "rev-vdW-DF2 single point on a slab in our DFT code, with a search for lower electronic states, 3 runs (64 to 67 atoms): 12 to 200 s each on 16 vCPUs (AMD EPYC, Intel Xeon).", "r²SCAN+rVV10 single point on a slab in our DFT code, with a search for lower electronic states, 2 runs (64 to 67 atoms): 55 to 90 s each on 16 vCPUs (AMD EPYC).", "optB88-vdW single point on a slab in our DFT code, with a search for lower electronic states, 2 runs (64 to 67 atoms): 19 to 41 s each on 16 vCPUs (AMD EPYC).", "RPBE single point on a slab in our DFT code, with a search for lower electronic states, 2 runs (64 to 67 atoms): 16 to 21 s each on 16 vCPUs (AMD EPYC).", "searches for saddles and their ends with a learned potential, and not DFT (67 atoms): 17 s on one shared H100.", "rev-vdW-DF2 force constants of an adsorbate by finite differences in our DFT code (67 atoms): 444 s on 16 vCPUs (Intel Xeon)."]}